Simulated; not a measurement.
{"formula": "RbScGeCl6", "space_group": "P312", "property": "electric field gradients and quadrupole couplings", "method": {"name": "r²SCAN+rVV10", "program": "dft", "known_error": "In our tests on 74 crystals, 83 quadrupole couplings of various elements lay typically 10% from the measured ones, and within 25% four times in five, though small ones can be far off."}, "notes": ["The gradients are for atoms at rest. Vzz is the tensor's principal value of largest size. A coupling is the size of eQVzz/h, for the isotope's tabulated quadrupole moment Q (Stone, IAEA, INDC(NDS)-0833, 2021).", "The remaining notes are on the crystal's structure and ground state.", "The gap of a halide in r²SCAN+rVV10 is typically 25 to 35% too narrow, by our tests."], "structure": {"cell": {"a": 6.716, "c": 7.004}, "sites": [["Rb", "1a", 0, 0, 0], ["Sc", "1d", "1/3", "2/3", 0.5], ["Ge", "1f", "2/3", "1/3", 0.5], ["Cl", "6l", 0.0175, 0.38, 0.293]], "relaxed_in": "r²SCAN+rVV10", "starting_structure": "a calculated one from the Alexandria database"}, "values": {"sites": {"Rb": {"Vzz_1e21_V_per_m2": -1.91, "asymmetry": 0.0, "isotope": "87Rb", "quadrupole_coupling_size_MHz": 6.16, "highest_NQR_line_MHz": 3.08}, "Sc": {"Vzz_1e21_V_per_m2": -0.16, "asymmetry": 0.0, "isotope": "45Sc", "quadrupole_coupling_size_MHz": 0.853, "highest_NQR_line_MHz": 0.183}, "Ge": {"Vzz_1e21_V_per_m2": 0.25, "asymmetry": 0.0, "isotope": "73Ge", "quadrupole_coupling_size_MHz": 1.17, "highest_NQR_line_MHz": 0.196}, "Cl": {"Vzz_1e21_V_per_m2": -6.14, "asymmetry": 0.54, "Vzz_axis": "at 90° to its shortest bond (to Sc)", "isotope": "35Cl", "quadrupole_coupling_size_MHz": 12.1, "highest_NQR_line_MHz": 6.35}}}, "ground_state": {"method": "r²SCAN+rVV10", "program": "dft", "energy_above_hull_meV_per_atom": 39, "magnetic_order": "none"}, "notes_on_the_results": {"notes": ["By Löwdin's projections, Cl's p orbital along the axis of Vzz holds 1.91 electrons, and the two across it 1.79 each on average. These counts move charge from anions to cations, so they compare only between sites with like neighbours, and to about 0.03 electron. In our tests an imbalance of under 0.2 electron followed the gradient poorly."]}, "run_times": {"this_property": ["r²SCAN+rVV10 single point with electric field gradients (9 atoms, 150 k-points): 21 s on 4 vCPUs (Intel Xeon).", "r²SCAN+rVV10 single point (9 atoms, 150 k-points): 32 s on 4 vCPUs (Intel Xeon).", "Together these used 3.5 vCPU-minutes."]}}